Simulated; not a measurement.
{"formula": "K3SrAc2O6", "space_group": "C2/m", "property": "orbital make-up of the electronic states", "method": {"name": "r²SCAN, with Löwdin's projections of the states", "program": "our DFT code", "known_error": "In our tests on 61 crystals, our DFT code and VASP agreed within 0.05 eV on a centre and 1 point on a share nine times in ten, but another choice of orbitals often changes a share by 10 to 60% of itself, and typically moves a centre by 0.1 eV, or by 0.3 for an early metal's d and 0.7 for a metal's p."}, "notes": ["Our DFT code projects the states on free atoms' orbitals, made orthogonal by Löwdin's method, and our own script averages over energy, so counts and shares are approximate.", "A shell's centre is the mean energy of the middle 80% of its filled states, over all its element's atoms, and its marks are the means around their 10% and 90% points. Its count includes its share of the bonds, so a formally empty shell has one too.", "What a shell has below the lowest energy that is counted, as in the 2s bands of N, O and F, is left out, so its count can be short.", "Energies are from the Fermi level, and states are counted down to −12 eV, or −17 for K 3p. A shell may have gaps between its marks, so its centre is a mean and needn't be a level. Weight in a distant band can pull a mark far out, and the centre too.", "Densities of states are of both spins, and are converged to about 5%, except beside narrow peaks and in dips. Those at the Fermi level are averaged over about 0.1 eV, so beside a steep edge they take in its tail.", "The empty d shell of K isn't projected on, though those of Ca, Sr and Ba are. So the other atoms' figures take in part of that weight, and can read up to about a fifth higher than they would beside one of those three.", "The rest of the states lies in shells that aren't named, such as most elements' outer s, or in no orbital, as between the atoms. Most metals' empty p shells aren't projected on, so their neighbours' counts and shares take in part of that weight.", "The empty d shell of Sr is projected on for the shares, and not for the counts.", "The d shells of Sr and Ac are wide enough to take in part of the neighbours' states, so their weight in the filled states and at the Fermi level can be too high.", "The f shell of Ac is empty in the free atom, so its count is mixed in from other states, and its weight in the filled states and at the Fermi level depends much on the projection.", "The values leave out spin–orbit coupling.", "The remaining notes are on the crystal's structure and ground state.", "r²SCAN can give a metal moments that are too large, or that the real one lacks, and can choose the wrong order."], "caution": "The crystal's structure or ground state is in some doubt; see the notes after the results.", "values": {"filled_shells": {"K 3p": {"electrons_per_atom": 5.9, "centre_eV": -12.58, "lower_mark_eV": -12.8, "upper_mark_eV": -12.3}, "Ac 6d": {"electrons_per_atom": 1.2, "centre_eV": -1.56, "lower_mark_eV": -2.2, "upper_mark_eV": -0.7}, "Ac 5f": {"electrons_per_atom": 0.5, "centre_eV": -1.02, "lower_mark_eV": -4.0, "upper_mark_eV": -0.3}, "O 2p": {"electrons_per_atom": 5.0, "centre_eV": -1.09, "lower_mark_eV": -2.0, "upper_mark_eV": -0.3}}, "states_at_the_fermi_level_per_eV_per_atom": 0.46, "mean_states_per_eV_per_atom_in_ranges_from_the_fermi_level": {"−1.5 to 0 eV": 1.36, "−0.3 to 0 eV": 0.79, "0 to 0.3 eV": 0.28, "0 to 1.5 eV": 0.056}, "shares_at_the_fermi_level_percent": {"O 2p": 85, "Ac 5f": 3, "Ac 6d": 2, "Sr 4d": 1, "the rest": 9}, "states_at_the_fermi_level_per_eV_per_atom_of_its_element": {"Sr 4d": 0.063, "Ac 6d": 0.056, "Ac 5f": 0.096, "O 2p": 0.78}}, "structure": {"cell": {"a": 6.501, "b": 11.49, "c": 6.598, "beta": 108.24}, "sites": [["K", "2a", 0, 0, 0], ["K", "4g", 0, 0.3396, 0], ["Sr", "2d", 0, 0.5, 0.5], ["Ac", "4h", 0, 0.1643, 0.5], ["O", "4i", 0.2268, 0, 0.7021], ["O", "8j", 0.2426, 0.3312, 0.703]], "relaxed_in": "r²SCAN", "starting_structure": "a calculated one from the Alexandria database"}, "ground_state": {"method": "r²SCAN", "program": "our DFT code", "energy_above_hull_meV_per_atom": 51, "magnetic_order": "ferromagnetic", "kind_of_order_is_decided_in_this_method": false}, "notes_on_the_results": {"notes": ["Within 1.5 eV of the Fermi level the density of states, per eV and atom and averaged over about 0.1 eV, is highest (1.91) at −0.40 eV. It stays above half of that from −0.72 to −0.18 eV. Within 1.5 eV of the Fermi level it is lowest (0.000) at the upper end of that range.", "The remaining notes are on the crystal's structure and ground state.", "The magnetic order is undecided, since the lowest states are too close to rank with confidence.", "The ground state's Fermi level lies about 0.2 eV below a gap of about 3.8 eV, with 1 hole between them for every 12 atoms. The crystal's carriers and moments are those of holes in its anions' p bands. A functional without exact exchange spreads such holes too far, and so can a hybrid on the same symmetric structure. A real crystal would probably trap them, on single anions or in bonds between two, and not be a magnetic metal."]}, "run_times": {"this_property": ["Our DFT code, r²SCAN single point with density of states, 2 runs (12 atoms, 294 k-points, 1,584-point k-mesh for the density of states, spin-polarised): 2.9 to 3.6 min each on 16 vCPUs (Intel Xeon).", "Of these, the runs added for the analysis of the shells (methods run: r²SCAN) used 46 vCPU-minutes.", "Of these, the runs added for the analysis of the Fermi level (methods run: r²SCAN) used 58 vCPU-minutes.", "A calculation may also rest on runs that weren't added for it."]}}